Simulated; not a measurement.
{"formula": "Rb3Tl2O4", "space_group": "C2/c", "property": "orbital make-up of the electronic states", "method": {"name": "r²SCAN, with Löwdin's projections of the states", "program": "our DFT code", "known_error": "In our tests on 61 crystals, our DFT code and VASP agreed within 0.05 eV on a centre and 1 point on a share nine times in ten, but another choice of orbitals often changes a share by 10 to 60% of itself, and typically moves a centre by 0.1 eV, or by 0.3 for an early metal's d and 0.7 for a metal's p."}, "notes": ["Our DFT code projects the states on free atoms' orbitals, made orthogonal by Löwdin's method, and our own script averages over energy, so counts and shares are approximate.", "A shell's centre is the mean energy of the middle 80% of its filled states, over all its element's atoms, and its marks are the means around their 10% and 90% points. Its count includes its share of the bonds, so a formally empty shell has one too.", "What a shell has below the lowest energy that is counted, as in the 2s bands of N, O and F, is left out, so its count can be short.", "Energies are from the Fermi level, and states are counted down to −12 eV, or −17 for Rb 4p and Tl 6s. A shell may have gaps between its marks, so its centre is a mean and needn't be a level. Weight in a distant band can pull a mark far out, and the centre too.", "Densities of states are of both spins, and are converged to about 5%, except beside narrow peaks and in dips. Those at the Fermi level are averaged over about 0.1 eV, so beside a steep edge they take in its tail.", "The empty d shell of Rb isn't projected on, though those of Ca, Sr and Ba are. So the other atoms' figures take in part of that weight, and can read up to about a fifth higher than they would beside one of those three.", "The rest of the states lies in shells that aren't named, such as most elements' outer s, or in no orbital, as between the atoms. Most metals' empty p shells aren't projected on, so their neighbours' counts and shares take in part of that weight.", "These states are calculated without spin–orbit coupling, which would split Rb 4p and Tl 6p."], "values": {"filled_shells": {"Rb 4p": {"electrons_per_atom": 5.9, "centre_eV": -12.01, "lower_mark_eV": -12.5, "upper_mark_eV": -11.5}, "Tl 6s": {"electrons_per_atom": 1.1, "centre_eV": -6.46, "lower_mark_eV": -7.1, "upper_mark_eV": -2.8}, "Tl 6p": {"electrons_per_atom": 0.8, "centre_eV": -3.76, "lower_mark_eV": -5.9, "upper_mark_eV": -3.0}, "O 2p": {"electrons_per_atom": 5.0, "centre_eV": -3.13, "lower_mark_eV": -5.4, "upper_mark_eV": -2.4}}, "states_at_the_fermi_level_per_eV_per_atom": 0.19, "mean_states_per_eV_per_atom_in_ranges_from_the_fermi_level": {"−1.5 to 0 eV": 0.074, "−0.3 to 0 eV": 0.17, "0 to 0.3 eV": 0.26, "0 to 1.5 eV": 0.2}, "shares_at_the_fermi_level_percent": {"O 2p": 49, "Tl 6s": 27, "Tl 6p": 5, "the rest": 19}, "states_at_the_fermi_level_per_eV_per_atom_of_its_element": {"Tl 6s": 0.23, "Tl 6p": 0.044, "O 2p": 0.21}}, "structure": {"cell": {"a": 12.011, "b": 10.798, "c": 6.38, "beta": 92.88}, "sites": [["Rb", "4e", 0, 0.0788, 0.25], ["Rb", "8f", 0.1094, 0.3175, 0.5494], ["Tl", "8f", 0.2326, 0.1072, 0.9266], ["O", "8f", 0.1217, 0.2687, 0.0158], ["O", "8f", 0.1871, 0.0666, 0.5873]], "relaxed_in": "r²SCAN", "starting_structure": "a calculated one from the Alexandria database"}, "ground_state": {"method": "r²SCAN", "program": "our DFT code", "energy_above_hull_meV_per_atom": 77, "magnetic_order": "none"}, "notes_on_the_results": {"notes": ["Within 1.5 eV of the Fermi level the density of states, per eV and atom and averaged over about 0.1 eV, is highest (0.30) at +0.85 eV. Unaveraged, it is under 0.002, as in a gap or a very light band, from about −2.22 to −1.22 eV."]}, "run_times": {"this_property": ["Our DFT code, r²SCAN single point with density of states (18 atoms, 150 k-points, 704-point k-mesh for the density of states): 93 s on 16 vCPUs (Intel Xeon)."]}}